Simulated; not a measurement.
{"formula": "Pb2Ac2O7", "space_group": "Fd-3m", "property": "band gap", "method": {"name": "HSE06, without phonons or spin–orbit coupling, but for the values that name the coupling", "program": "dft", "known_error": "In our tests on 150 semiconductors to which it gave 1 to 4 eV, HSE06 missed the measured gap by 0.3 eV on average, and was up to about 1 eV too narrow in ionic ones."}, "notes": ["The change that spin–orbit coupling makes to the gap is from HSE06 made self-consistent with it."], "structure": {"origin_choice": 2, "cell": {"a": 11.219}, "sites": [["Pb", "16c", 0, 0, 0], ["Ac", "16d", 0.5, 0.5, 0.5], ["O", "8b", 0.375, 0.375, 0.375], ["O", "48f", 0.3346, 0.125, 0.125]], "relaxed_in": "r²SCAN", "starting_structure": "a calculated one from the Alexandria database"}, "values": {"band_gap_eV": 1.77, "gap_type": "direct", "valence_top_at": "Γ", "conduction_bottom_at": "Γ", "least_direct_gap_eV": 1.77, "band_gap_with_spin_orbit_eV": 1.73, "least_direct_gap_with_spin_orbit_eV": 1.73}, "ground_state": {"method": "r²SCAN", "program": "dft", "energy_above_hull_meV_per_atom": 0, "band_gap_eV": 1.11, "band_gap_with_spin_orbit_eV": 1.09, "magnetic_order": "none"}, "run_times": {"this_property": ["HSE06 single point with band energies (22 atoms, 3×3×3 k-mesh, bands at 3 k-points): 48 s on 32 vCPUs (Intel Xeon).", "HSE06 single point (22 atoms, 16 k-points): 17 s on 16 vCPUs (Intel Xeon).", "HSE06+SOC single point (22 atoms, 16 k-points): 7.9 min on 32 vCPUs (Intel Xeon).", "Together these used 4.7 vCPU-hours."]}}